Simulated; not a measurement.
{"formula": "SrPt2Sb2", "space_group": "P2_1/m", "property": "relaxed structure and formation energy", "method": {"name": "r²SCAN", "program": "our DFT code", "known_error": "On compounds other than oxides and halides in our tests, it missed measured formation enthalpies by 0.06 eV per atom and volumes by 1.6% on average. Its competing phases and elements may have used any of our builds. Put on one zero, their energies agreed within 0.13 meV per atom in nine of ten, but about one magnetic run in fifty ended in another state."}, "notes": ["A learned potential took the relaxation's first steps, and DFT finished it. No distortion of lower symmetry was looked for, except any that an order of spins or orbitals brings, so the crystal may be unstable against one.", "The values with spin–orbit coupling rest on a further run, with no atom moved. All the others leave it out. In our tests on six compounds, our DFT code and VASP differed by 0.01 eV per atom on average in the coupling's effect on the formation energy.", "The hull is built from a list of measured and predicted phases of these elements, in the same method. Most of those were relaxed by a learned potential and then loosely by DFT, which in a few left the potential's cell as it was.", "In our tests the cohesive energies of 22 transition metals missed by 0.4 eV per atom on average, and a compound carries its elements' errors in proportion.", "The states at the Fermi level are averaged over about 0.1 eV.", "A label such as Pt1 counts that element's sites, in the structure's order.", "The formation energy is relative to fcc Sr (ferromagnetic in r²SCAN, unlike the real metal; the moments lower that metal by about 8 meV per Sr atom), fcc Pt and rhombohedral Sb."], "structure": {"cell": {"a": 4.808, "b": 4.664, "c": 10.443, "beta": 92.3}, "sites": [["Sr", "2e", 0.2438, 0.25, 0.2435], ["Pt", "2e", 0.2578, 0.25, 0.6239], ["Pt", "2e", 0.8076, 0.25, 0.0009], ["Sb", "2e", 0.2916, 0.25, 0.8783], ["Sb", "2e", 0.7505, 0.25, 0.5037]], "relaxed_in": "r²SCAN", "before_relaxation": {"source": "a calculated one from the Open Quantum Materials Database", "space_group": "P2_1/m", "cell": {"a": 4.869, "b": 4.702, "c": 10.411, "beta": 92.62}, "sites": [["Sr", "2e", 0.2451, 0.25, 0.2436], ["Pt", "2e", 0.2595, 0.25, 0.6246], ["Pt", "2e", 0.8102, 0.25, 0.0012], ["Sb", "2e", 0.2961, 0.25, 0.8807], ["Sb", "2e", 0.7509, 0.25, 0.5048]]}}, "values": {"formation_energy_eV_per_atom": -0.858, "energy_above_hull_meV_per_atom": 0, "cohesive_energy_eV_per_atom": 4.51, "band_gap_eV": 0.0, "states_at_fermi_level_per_eV_per_atom": 0.45, "unenhanced_sommerfeld_coefficient_mJ_per_K2_per_mol_of_atoms": 1.06, "density_g_per_cm3": 10.24, "volume_Å3_per_atom": 23.4, "magnetic_order": "none", "formation_energy_with_spin_orbit_eV_per_atom": -0.829, "band_gap_with_spin_orbit_eV": 0.0, "states_at_fermi_level_with_spin_orbit_per_eV_per_atom": 0.46, "dimensions_of_bonding": 3, "is_polar": false, "nearest_neighbours_Å": {"Pt–Sb": 2.65, "Sr–Pt": 3.22}, "neighbours": {"Sr": "8 Pt at 3.22 to 3.78 Å and 8 Sb at 3.50 to 3.68 Å [1 more Sb at 3.83 Å]", "Pt1": "5 Sb at 2.65 to 2.72 Å and 4 Sr (2 at 3.58 and 2 at 3.67 Å)", "Pt2": "4 Sb (3 at 2.70 and 1 at 2.75 Å), 2 Pt at 2.98 Å and 4 Sr (1 at 3.22, 2 at 3.46 and 1 at 3.78 Å) [2 more Pt at 3.77 Å]", "Sb1": "5 Pt (1 at 2.65, 3 at 2.70 and 1 at 2.75 Å) and 4 Sr (2 at 3.50 and 2 at 3.66 Å) [1 more Sr at 3.83 Å]", "Sb2": "4 Pt (2 at 2.69, 1 at 2.70 and 1 at 2.72 Å), 4 Sb at 3.35 Å and 4 Sr (2 at 3.52, 1 at 3.58 and 1 at 3.68 Å)"}, "lowest_mixture_of_other_formulas": [{"formula": "SrPt4Sb6", "space_group": "C2/c", "share_of_atoms": 0.508, "formation_energy_eV_per_atom": -0.691, "structure_is_by_analogy": true}, {"formula": "SrPtSb", "space_group": "I4_1md", "share_of_atoms": 0.369, "formation_energy_eV_per_atom": -1.09, "structure_is_from": "Alexandria"}, {"formula": "SrPt3", "space_group": "R-3m", "share_of_atoms": 0.123, "formation_energy_eV_per_atom": -0.782, "structure_is_from": "OQMD"}], "energy_above_that_mixture_meV_per_atom": -9}, "measured": ["Measured on SrPt2Sb2 (possible derivative of CaBe2Ge2 type, structure unresolved): Sommerfeld coefficient 1.84 mJ/(K²·mol of atoms) (polycrystal, specific heat).", "Measured on SrPt2Sb2 (phase not stated): Sommerfeld coefficient 1.84 mJ/(K²·mol of atoms) (polycrystal, arc-melted; structure differs from tetragonal CaBe2Ge2 type).", "Measured on SrPt2Sb2 (phase not stated): band gap 0 eV (a metal, no gap)."], "notes_on_the_results": {"notes": ["Another structure of this formula, one built by analogy with a form of SrPd₂Sb₂, in space group P4/nmm, lies 11 meV per atom above the crystal.", "No lower state came from starting with parallel spins."]}, "run_times": {"relaxation_and_ground_state": ["The learned potential PET-MAD, first guess at the structure, which DFT may not use (10 atoms): 13 s on 4 vCPUs (Intel Xeon).", "Our DFT code, r²SCAN single point, 2 runs (10 atoms): 10 s (50 k-points, spin-polarised) and 10 s (144 k-points, light settings) on 4 vCPUs (AMD EPYC).", "Our DFT code, r²SCAN single point, 3 runs (10 atoms): from 6 s (144 k-points, spin-polarised, light settings) to 15 s (384 k-points) on 16 vCPUs, summing to 31 s.", "Our DFT code, r²SCAN relaxation (10 atoms, 160 k-points, 6 steps): 23 s on 16 vCPUs (Intel Xeon).", "Our DFT code, r²SCAN single point with band energies (10 atoms, 196 k-points, bands at 288 k-points): 22 s on 16 vCPUs (Intel Xeon).", "Our DFT code, r²SCAN single point with density of states (10 atoms, 96 k-points, 768-point k-mesh for the density of states): 20 s on 16 vCPUs (Intel Xeon).", "Our DFT code, r²SCAN+SOC single point with density of states (10 atoms, 96 k-points, 768-point k-mesh for the density of states): 42 s on 16 vCPUs (Intel Xeon).", "Together these used 39 vCPU-minutes."]}}